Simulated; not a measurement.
{"material": "amorphous Mg₄₈Si₃₆Sr₁₆ oxynitride with 20% N", "family": "silicate, aluminate and oxynitride glasses", "design": {"Al": 0, "Mg": 48, "Sr": 16, "La": 0, "Y": 0, "Sc": 0, "Ta": 0, "Ti": 0, "nitrogen": 20}, "nominal_atomic_percent": {"Mg": 21.46, "Si": 16.1, "Sr": 7.15, "O": 44.23, "N": 11.06}, "method": "A learned potential (a NEP fitted to r²SCAN) cooled 16 melts of about 398 atoms from 3812 K at 7 K/ps in LAMMPS. Anions were kept from pairing in the melts, and any percentage of N in the name is of the anions. The densities and neighbours are the potential's, at 300 K, over the 16 that stayed amorphous. The mean coordination counts the anions around a cation, which lie within 2.7 Å of Mg, 2.1 Å of Si and 3.3 Å of Sr, or 0.1 Å more for nitrogen. The neighbours are counted in the same way. The rest are means over small cells, which the potential quenched faster. r²SCAN in the DFT code relaxed the atoms without spin, in a cell whose volume the potential had set, and HSE06 was run on the result. A gap lies between a cell's highest filled and lowest empty levels at Γ, so tail and defect states count. The formation energy is from the elements' crystals and O₂ and N₂ molecules, with no correction. The quench is many orders of magnitude faster than any real melt's, and the glass has no hydrogen or pores, so a deposited film may be denser or lighter. This composition may crystallise, unmix or lose nitrogen when it is really melted.", "check_against_measurements": {"summary": "This method's density was compared with 56 measurements on bulk silicate, aluminate and oxynitride glasses, of which 23 were new after the potential's last refit. It was 4% low on average and 11% low at worst, in the only glass with Ta, and a change between two glasses was off by 3.7% (root mean square). Only one glass had Ti, and every one with nitrogen also had Mg, Sr, Sc, Y or La. The number density is the same quantity over the known mean mass, so it has the same errors. No deposited film was compared, and nor was any gap, formation energy or coordination number.", "properties": {"density": {"bar": "met", "least_change_taken_as_resolved": "8%"}, "number density": {"bar": "met", "least_change_taken_as_resolved": "8%"}}}, "density_g_per_cm3": {"mean": 3.181, "standard_error": 0.008}, "atoms_per_nm3": {"mean": 77.759, "standard_error": 0.175}, "mean_coordination": {"mean": 4.823, "standard_error": 0.01}, "formation_energy_ev_per_atom": {"mean": -2.584, "standard_error": 0.012}, "r2scan_gap_ev": {"mean": 3.243, "standard_error": 0.14}, "hse06_gap_ev": {"mean": 4.099, "standard_error": 0.149}, "each_glass_density_g_per_cm3": [3.227, 3.157, 3.2, 3.179, 3.129, 3.209, 3.148, 3.127, 3.207, 3.193, 3.191, 3.186, 3.197, 3.154, 3.164, 3.221], "neighbours": {"Mg": {"O": {"number": 3.836, "distance_angstrom": 2.071}, "N": {"number": 0.817, "distance_angstrom": 2.185}}, "Si": {"O": {"number": 2.7, "distance_angstrom": 1.653}, "N": {"number": 1.3, "distance_angstrom": 1.718}}, "Sr": {"O": {"number": 6.002, "distance_angstrom": 2.689}, "N": {"number": 1.184, "distance_angstrom": 2.861}}}, "small_cells": {"asked": 6, "relaxed": 6, "with_hse06": 6, "whose_relaxation_ended_early": 0, "with_crystalline_order": 0}, "run_times": ["a learned potential's quench at 7 K/ps in LAMMPS, 4 melts to a run, 4 runs (396 to 400 atoms): 2,886 to 5,282 s each on 4 vCPUs (AMD EPYC, Intel Xeon).", "a learned potential's quench of 6 small cells in LAMMPS (78 atoms): 278 s on 4 vCPUs (AMD EPYC).", "r²SCAN relaxation, 6 runs (76 to 85 atoms): 27 to 79 s each on 16 vCPUs (AMD EPYC, Intel Xeon).", "r²SCAN single point, 6 runs (76 to 85 atoms): 8 to 12 s each on 16 vCPUs (AMD EPYC).", "HSE06 single point, 6 runs (76 to 85 atoms): 20 to 36 s each on 16 vCPUs (AMD EPYC, Intel Xeon)."]}